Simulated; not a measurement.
{"material": "amorphous SiO₂/largely crystalline HfO₂ with an oxide layer of 75% Al and 25% Ac", "family": "dipole layers between amorphous silica and largely crystalline hafnia", "design": {"dopant": "Ac", "codopant": "Al", "share": 75}, "added_cations_1e14_per_cm2": {"Ac": 1.81, "Al": 5.44}, "method": "Learned potentials made this structure. NEP89 quenched the two films, and PET-MAD relaxed them, and then, with every mass set to 25 u, melted the middle of the stack at 5000 K, held it at 3200 K for 4.5 ps, cooled it to 1400 K in 9 ps and then to 100 K, and relaxed it. r²SCAN at 500 eV (PAW, Γ point, dipole correction) then relaxed it for up to 12 steps, towards 0.12 eV/Å. Atoms tagged 0 stayed where the potentials put them, and those tagged 2 moved as one body. The undoped stacks' and crystalline oxides' values were calculated beforehand in the DFT code, with the same PAW files. A threshold shift is the vacuum step of a blank, which is the same stack with a layer of HfO₂, less this stack's.", "check_against_measurements": "This method missed its check: for six elements, differences between mean shifts were 0.32 V off, where 0.25 was allowed and predicting no change gives 0.44. That supports a large change's direction, and not its size. The other quantities are unchecked. No measured shift was compared for Ac. Measured with Al alone, in other stacks: +40 mV for each 10¹⁴/cm² (Suarez-Segovia et al., IEEE Electron Device Letters), and +0.12 V for 0.56 nm of its oxide (Zheng et al., IEEE Transactions on Electron Devices, 2022).", "limits": "There is no silicon channel, gate metal or fixed charge, and the layer was put at the interface by hand. The potentials have no explicit long-range electrostatics. PET-MAD's energies favour large dipoles more than r²SCAN's do, so it probably exaggerates differences between layers. The slab's free faces can set its gap. The melt's height is fixed by an assumed volume for each oxide, which the added thickness mostly repeats.", "note": "This is one small glass. Its step scatters from glass to glass by 0.6 to 1.2 V, depending on the layer, so only the mean of many is a prediction. A state's shares are as the DFT code divides it among the atoms, and another division would give other shares.", "zero_of_the_shifts": "The blank only adds HfO₂ to HfO₂, which should shift nothing, yet its vacuum step lies 0.26 ± 0.05 V from that of the stack with no layer, for an unknown cause. So the zero of these shifts is unsure by about that much, and those from the blank were mostly more negative than the measured ones. This layer's mean shift is negative from the blank and positive from the stack with no layer, so the calculation doesn't show which way it moves a threshold.", "threshold_shift_of_all_cells_V": {"mean": -0.082, "standard_error": 0.082, "cells": 128, "mean_from_the_stack_with_no_layer": 0.183}, "r2SCAN": {"vacuum_step_hafnia_less_silica_eV": -1.869, "slab_gap_eV": 4.195, "highest_filled_state_shares": {"Si": 0.03, "O": 0.91, "Hf": 0.01, "Ac": 0.05, "Al": 0.0}, "lowest_empty_state_shares": {"Si": 0.0, "O": 0.4, "Hf": 0.6, "Ac": 0.0, "Al": 0.0}, "threshold_shift_V": 0.343, "largest_force_left_eV_per_angstrom": 0.115, "dopants": {"Ac": {"effective_coordination_number": 5.42, "oxygen_bond_angstrom": 2.484, "share_of_its_oxygens_on_Si": 0.7, "share_of_its_oxygens_on_Hf": 0.4}, "Al": {"effective_coordination_number": 3.92, "oxygen_bond_angstrom": 1.766, "share_of_its_oxygens_on_Si": 0.53, "share_of_its_oxygens_on_Hf": 0.47}}, "Si_O_Si_bridges": 41, "oxygens_on_one_Si": 14, "O_O_bonds": 0}, "structure_from_the_learned_potentials": {"cell_angstrom": [10.5, 10.5, 29.0], "elements": "Si Si O O Si O Si O Si Si O O O O O O Si O O Si O O Si O O O O O Si O O O O Si O O Si Si O O Si O Si Si O O Si Si O O O O O O Si O O O O O O O Si O O Si O Si Si O O Si O O O Hf Hf O Hf Hf O Hf Hf O O O O O O Hf O O O O O O O O O Hf Hf O O O Hf Hf O O O Hf O O O O Hf O Hf O O Hf Hf O Hf Hf Hf Hf O O O O O Hf O Hf O O O O O Hf O O O Hf O Ac O O Al O Al O O Al Al Al O Al O O O O O Ac", "tags": "10101111000111100010000110110000000110011110001110101001110001100001000111221222111212212211122122212112111212222121112212112121112222112121112211111111111111111111", "positions_angstrom": [[4.418, 6.458, 13.818], [3.743, 7.962, 6.235], [1.96, 5.461, 15.91], [6.683, 7.696, 8.13], [0.62, 5.726, 15.041], [1.196, 7.776, 9.594], [7.951, 9.662, 11.068], [2.717, 5.63, 9.285], [7.82, 4.75, 7.288], [2.595, 2.684, 7.565], [5.491, 1.182, 6.402], [10.253, 1.183, 13.469], [6.136, 4.013, 12.351], [6.981, 0.46, 15.499], [6.682, 9.81, 10.043], [7.615, 5.301, 8.807], [2.109, 6.927, 8.545], [10.08, 1.79, 8.401], [6.342, 6.725, 10.585], [6.416, 6.373, 9.015], [4.412, 10.348, 8.364], [3.906, 3.559, 7.884], [4.159, 0.345, 6.827], [8.347, 0.633, 11.642], [7.491, 8.569, 12.161], [9.396, 4.462, 7.125], [3.891, 2.617, 12.587], [4.594, 0.786, 10.768], [6.806, 7.455, 6.519], [1.114, 6.364, 7.413], [6.284, 1.548, 8.898], [2.072, 2.208, 9.001], [2.573, 7.153, 5.383], [4.028, 4.717, 9.005], [5.128, 5.672, 8.352], [3.31, 7.525, 14.277], [10.482, 8.848, 9.378], [6.64, 1.864, 7.333], [7.368, 5.939, 6.263], [3.835, 5.157, 12.986], [9.562, 1.622, 12.123], [5.75, 6.976, 13.09], [5.705, 1.085, 14.749], [9.496, 8.738, 6.591], [3.752, 9.564, 5.935], [1.523, 3.654, 6.892], [4.226, 0.995, 12.317], [0.718, 1.383, 9.464], [4.388, 4.139, 10.46], [0.493, 5.216, 5.196], [0.3, 4.999, 13.67], [6.892, 3.44, 7.056], [4.894, 5.844, 15.271], [9.544, 8.254, 8.152], [1.056, 6.641, 5.821], [9.352, 9.032, 10.513], [0.813, 10.261, 9.302], [0.175, 1.829, 10.928], [3.296, 7.754, 7.8], [2.926, 1.389, 6.674], [8.011, 1.134, 6.935], [8.739, 3.09, 12.406], [4.571, 4.002, 12.046], [10.473, 7.84, 5.638], [5.292, 7.533, 5.903], [9.605, 1.288, 6.907], [10.063, 10.273, 6.526], [5.487, 0.303, 9.53], [0.107, 3.94, 6.187], [7.954, 8.522, 6.048], [10.096, 2.412, 5.799], [7.007, 7.023, 12.052], [5.78, 2.211, 20.158], [8.867, 8.869, 16.186], [1.862, 3.977, 21.988], [8.582, 0.476, 23.369], [7.002, 2.188, 18.559], [4.581, 7.482, 21.794], [3.335, 0.478, 23.379], [5.996, 2.228, 22.269], [5.831, 8.588, 16.176], [1.729, 9.355, 18.228], [1.839, 2.217, 18.248], [9.833, 3.98, 21.783], [8.307, 3.884, 17.763], [9.832, 0.479, 21.787], [4.631, 2.232, 23.746], [2.991, 0.444, 18.106], [4.581, 0.482, 21.791], [0.749, 5.728, 22.269], [8.538, 5.558, 19.922], [8.251, 6.045, 12.389], [8.231, 0.415, 18.364], [9.83, 7.48, 21.784], [1.862, 7.48, 21.989], [8.496, 2.36, 19.919], [9.88, 2.231, 23.743], [7.44, 9.229, 23.793], [7.439, 5.724, 23.798], [7.247, 9.675, 16.934], [5.996, 9.228, 22.271], [3.114, 4.055, 17.994], [4.23, 1.148, 15.369], [2.189, 2.229, 23.805], [9.6, 7.369, 19.686], [9.724, 0.636, 19.657], [3.198, 5.791, 19.798], [2.19, 9.229, 23.804], [0.141, 9.226, 19.972], [3.334, 7.478, 23.381], [7.111, 0.478, 21.978], [4.581, 3.986, 21.794], [1.861, 0.478, 21.991], [5.328, 6.799, 18.057], [0.749, 2.228, 22.273], [0.531, 2.234, 20.088], [7.012, 5.724, 18.614], [5.745, 5.704, 20.217], [9.881, 9.225, 23.744], [8.585, 7.475, 23.37], [9.734, 3.954, 19.638], [7.438, 2.226, 23.792], [4.434, 0.405, 19.578], [4.398, 7.526, 19.691], [0.748, 9.228, 22.272], [1.83, 5.665, 18.311], [7.112, 3.978, 21.979], [5.603, 9.189, 20.117], [0.577, 3.991, 18.164], [0.669, 7.383, 15.054], [7.108, 7.476, 21.985], [3.334, 3.978, 23.38], [9.88, 5.726, 23.74], [8.584, 3.976, 23.368], [0.539, 5.795, 20.03], [1.918, 2.36, 16.248], [4.631, 5.729, 23.755], [1.834, 9.256, 16.222], [2.188, 5.729, 23.8], [4.362, 3.987, 19.678], [0.494, 0.564, 18.105], [5.792, 3.904, 18.198], [4.633, 9.231, 23.75], [5.994, 5.726, 22.277], [5.611, 0.675, 13.165], [3.898, 3.567, 15.716], [5.74, 0.688, 18.058], [3.289, 2.257, 19.772], [7.179, 3.263, 13.469], [2.772, 7.381, 17.566], [5.747, 6.916, 16.354], [3.076, 9.063, 19.719], [7.959, 7.664, 18.65], [9.923, 7.586, 16.373], [8.348, 4.716, 16.171], [9.188, 4.764, 13.054], [0.25, 7.451, 17.954], [2.393, 7.629, 15.77], [6.154, 2.687, 14.744], [2.962, 0.193, 12.789], [9.796, 5.734, 16.071], [7.212, 5.961, 16.557], [8.235, 4.251, 14.509], [1.673, 0.546, 14.661]]}, "structure_after_r2SCAN": {"cell_angstrom": [10.5, 10.5, 29.0], "elements": "Si Si O O Si O Si O Si Si O O O O O O Si O O Si O O Si O O O O O Si O O O O Si O O Si Si O O Si O Si Si O O Si Si O O O O O O Si O O O O O O O Si O O Si O Si Si O O Si O O O Hf Hf O Hf Hf O Hf Hf O O O O O O Hf O O O O O O O O O Hf Hf O O O Hf Hf O O O Hf O O O O Hf O Hf O O Hf Hf O Hf Hf Hf Hf O O O O O Hf O Hf O O O O O Hf O O O Hf O Ac O O Al O Al O O Al Al Al O Al O O O O O Ac", "tags": "10101111000111100010000110110000000110011110001110101001110001100001000111221222111212212211122122212112111212222121112212112121112222112121112211111111111111111111", "positions_angstrom": [[4.425, 6.263, 13.813], [3.743, 7.962, 6.235], [1.938, 5.15, 15.839], [6.683, 7.696, 8.13], [0.583, 5.422, 14.988], [1.197, 7.764, 9.598], [7.94, 9.587, 11.077], [2.722, 5.632, 9.289], [7.82, 4.75, 7.288], [2.595, 2.684, 7.565], [5.491, 1.182, 6.402], [10.276, 1.111, 13.455], [6.11, 3.827, 12.332], [6.962, 0.116, 15.405], [6.688, 9.779, 10.034], [7.615, 5.301, 8.807], [2.109, 6.927, 8.545], [10.08, 1.79, 8.401], [6.321, 6.688, 10.588], [6.416, 6.373, 9.015], [4.412, 10.348, 8.364], [3.906, 3.559, 7.884], [4.159, 0.345, 6.827], [8.354, 0.54, 11.662], [7.466, 8.489, 12.163], [9.396, 4.462, 7.125], [3.868, 2.472, 12.593], [4.594, 0.786, 10.72], [6.806, 7.455, 6.519], [1.114, 6.364, 7.413], [6.284, 1.548, 8.898], [2.072, 2.208, 9.001], [2.573, 7.153, 5.383], [4.028, 4.717, 9.005], [5.128, 5.672, 8.352], [3.306, 7.302, 14.302], [10.479, 8.828, 9.387], [6.64, 1.864, 7.333], [7.368, 5.939, 6.263], [3.817, 5.005, 12.942], [9.576, 1.533, 12.108], [5.747, 6.83, 13.105], [5.711, 0.807, 14.672], [9.496, 8.738, 6.591], [3.752, 9.564, 5.935], [1.523, 3.654, 6.892], [4.207, 0.85, 12.27], [0.723, 1.365, 9.452], [4.363, 4.071, 10.44], [0.493, 5.216, 5.196], [0.254, 4.754, 13.594], [6.892, 3.44, 7.056], [4.889, 5.555, 15.224], [9.544, 8.254, 8.152], [1.056, 6.641, 5.821], [9.35, 8.967, 10.527], [0.798, 10.243, 9.285], [0.18, 1.779, 10.918], [3.296, 7.754, 7.8], [2.926, 1.389, 6.674], [8.011, 1.134, 6.935], [8.705, 2.964, 12.339], [4.55, 3.85, 12.012], [10.473, 7.84, 5.638], [5.292, 7.533, 5.903], [9.605, 1.288, 6.907], [10.063, 10.273, 6.526], [5.506, 0.283, 9.515], [0.107, 3.94, 6.187], [7.954, 8.522, 6.048], [10.096, 2.412, 5.799], [6.991, 6.94, 12.058], [5.755, 1.769, 20.123], [8.831, 8.505, 16.181], [1.815, 3.554, 21.949], [8.534, 0.053, 23.331], [6.983, 1.79, 18.531], [4.533, 7.059, 21.756], [3.288, 0.056, 23.34], [5.949, 1.805, 22.23], [5.775, 8.237, 16.196], [1.7, 8.972, 18.226], [1.833, 1.82, 18.171], [9.785, 3.558, 21.745], [8.315, 3.506, 17.713], [9.784, 0.056, 21.749], [4.584, 1.809, 23.707], [2.981, 0.032, 18.084], [4.534, 0.059, 21.753], [0.701, 5.306, 22.231], [8.52, 5.138, 19.903], [8.23, 5.953, 12.375], [8.217, 0.025, 18.316], [9.782, 7.057, 21.746], [1.814, 7.057, 21.951], [8.473, 1.958, 19.876], [9.832, 1.808, 23.705], [7.392, 8.806, 23.755], [7.391, 5.301, 23.76], [7.205, 9.35, 16.859], [5.948, 8.806, 22.233], [3.112, 3.678, 17.914], [4.226, 0.84, 15.268], [2.141, 1.806, 23.766], [9.582, 6.954, 19.652], [9.7, 0.236, 19.61], [3.162, 5.378, 19.771], [2.142, 8.806, 23.765], [0.117, 8.818, 19.951], [3.286, 7.056, 23.342], [7.063, 0.055, 21.939], [4.534, 3.563, 21.755], [1.814, 0.056, 21.952], [5.309, 6.395, 18.034], [0.701, 1.805, 22.234], [0.501, 1.831, 20.057], [6.998, 5.323, 18.601], [5.712, 5.295, 20.188], [9.833, 8.802, 23.705], [8.537, 7.052, 23.332], [9.719, 3.543, 19.581], [7.39, 1.803, 23.754], [4.418, -0.001, 19.533], [4.357, 7.12, 19.649], [0.7, 8.805, 22.234], [1.817, 5.264, 18.271], [7.064, 3.556, 21.94], [5.581, 8.771, 20.083], [0.573, 3.587, 18.116], [0.632, 7.07, 15.026], [7.06, 7.053, 21.947], [3.286, 3.555, 23.342], [9.832, 5.303, 23.702], [8.537, 3.553, 23.33], [0.516, 5.371, 19.992], [1.888, 1.962, 16.197], [4.583, 5.306, 23.717], [1.771, 8.883, 16.245], [2.14, 5.306, 23.762], [4.334, 3.594, 19.616], [0.476, 0.177, 18.08], [5.803, 3.503, 18.197], [4.585, 8.808, 23.711], [5.946, 5.303, 22.238], [5.609, 0.487, 13.07], [3.81, 3.255, 15.525], [5.732, 0.274, 18.018], [3.276, 1.867, 19.712], [7.154, 3.04, 13.421], [2.765, 6.993, 17.562], [5.752, 6.563, 16.348], [3.051, 8.657, 19.712], [7.936, 7.259, 18.661], [9.895, 7.233, 16.354], [8.34, 4.371, 16.139], [9.12, 4.62, 12.999], [0.223, 7.038, 17.925], [2.364, 7.282, 15.774], [6.184, 2.401, 14.716], [2.95, -0.001, 12.659], [9.793, 5.38, 16.048], [7.211, 5.611, 16.554], [8.181, 4.061, 14.447], [1.655, 0.146, 14.579]]}, "run_times": ["melt and quench of 2 cells with the learned potential PET-MAD, 64 runs (164 atoms): 2,962 to 7,570 s each on 4 vCPUs (AMD EPYC).", "r²SCAN relaxation, 128 runs (164 atoms): 256 to 1,338 s each on 16 vCPUs (AMD EPYC, Intel Xeon).", "HSE06 single point, 4 runs (164 atoms): 573 to 1,251 s each on 16 vCPUs (AMD EPYC, Intel Xeon)."]}